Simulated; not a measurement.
{"series": "Loss of OtBu from MCl(OtBu) as a radical, in the gas", "what_changes": "the central atom, M", "about": "These values are gathered from the members' own records, and the series may have further members that aren't given here. A pair of members is compared in the methods that have both. The methods disagree on it if two put it in opposite orders, each by more than any stated margin, and it's otherwise too close to tell if one is within that margin. Signs are counted likewise. A percentage is null where the mean size is within the margin. Agreement between methods doesn't show that they're right.", "quantities": [{"quantity": "the reaction's enthalpy at 298 K, in kJ/mol", "methods_and_checks": ["Single points, in Gaussian bases, on PBE0-D3(BJ) structures, with shared vibrational and spin–orbit terms. CCSD(T) is in a triple-zeta basis, with MP2's correction to quadruple zeta. A member may never have been made. The check that follows covers only the members that are marked as within it. On 36 measured main-group bond enthalpies (nearly all to H, halogens or alkyls, and none of them to Ga or In), ωB97M-V is off by a mean of 10 kJ/mol (3.1%), and passes the marks that were set beforehand."], "members": [{"member": "MgCl(OtBu)", "ωB97M-V": 401.1, "PBE0-D3(BJ)": 372.2, "r²SCAN-D4": 373.7, "ωB97M(2)": 389.6, "CCSD(T)": 410.3}, {"member": "ZnCl(OtBu)", "note": "ωB97M-V's reaction energy is 29 kJ/mol below CCSD(T)'s 387 (both electronic), so the main value is unsure.", "ωB97M-V": 350.7, "PBE0-D3(BJ)": 333.5, "r²SCAN-D4": 336.2, "ωB97M(2)": 362.3, "CCSD(T)": 379.5}, {"member": "SeCl(OtBu)", "ωB97M-V": 230.8, "PBE0-D3(BJ)": 225.3, "r²SCAN-D4": 223.1, "ωB97M(2)": 244.8, "CCSD(T)": 240.5}, {"member": "TeCl(OtBu)", "note": "TeCl has a degenerate ground state, whose spin–orbit lowering (about 22 kJ/mol to first order) is treated only roughly, and may be missed in part or wholly. Every method shares that error.", "ωB97M-V": 220.9, "PBE0-D3(BJ)": 215.6, "r²SCAN-D4": 212.6, "ωB97M(2)": 235.8, "CCSD(T)": 233.7}], "agreement": {"margin": 4.0, "all methods": {"on_each_member's_sign": {"agree": 4, "disagree": 0}, "on_each_pair's_order": {"agree": 6, "disagree": 0}}, "PBE0-D3(BJ) against ωB97M-V": {"on_each_member's_sign": {"agree": 4, "disagree": 0}, "on_each_pair's_order": {"agree": 6, "disagree": 0}, "mean_difference": -14.2, "mean_absolute_difference_as_percent_of_the_mean_size": 4.7, "mean_absolute_difference_in_changes_between_members_as_percent_of_their_mean_size": 12.5}, "r²SCAN-D4 against ωB97M-V": {"on_each_member's_sign": {"agree": 4, "disagree": 0}, "on_each_pair's_order": {"agree": 6, "disagree": 0}, "mean_difference": -14.5, "mean_absolute_difference_as_percent_of_the_mean_size": 4.8, "mean_absolute_difference_in_changes_between_members_as_percent_of_their_mean_size": 9.9}, "ωB97M(2) against ωB97M-V": {"on_each_member's_sign": {"agree": 4, "disagree": 0}, "on_each_pair's_order": {"agree": 6, "disagree": 0}, "mean_difference": 7.25, "mean_absolute_difference_as_percent_of_the_mean_size": 4.3, "mean_absolute_difference_in_changes_between_members_as_percent_of_their_mean_size": 12.4}, "CCSD(T) against ωB97M-V": {"on_each_member's_sign": {"agree": 4, "disagree": 0}, "on_each_pair's_order": {"agree": 6, "disagree": 0}, "mean_difference": 15.1, "mean_absolute_difference_as_percent_of_the_mean_size": 5.0, "mean_absolute_difference_in_changes_between_members_as_percent_of_their_mean_size": 9.4}}}, {"quantity": "the length of the bond that breaks, in Å", "methods_and_checks": ["Relaxed in PBE0-D3(BJ), in the DFT code. On 33 measured gas-phase bond lengths, PBE0-D3(BJ) is off by a mean of 0.009 Å (0.5%), and passes the marks that were set beforehand."], "members": [{"member": "MgCl(OtBu)", "PBE0-D3(BJ)": 1.751}, {"member": "ZnCl(OtBu)", "PBE0-D3(BJ)": 1.757}, {"member": "SeCl(OtBu)", "PBE0-D3(BJ)": 1.76}, {"member": "TeCl(OtBu)", "PBE0-D3(BJ)": 1.932}]}]}